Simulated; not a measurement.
{"formula": "Y5CuAu4", "space_group": "P4/mmm", "property": "electric field gradients and quadrupole couplings", "method": {"name": "r²SCAN", "program": "dft", "known_error": "In our tests on 74 crystals, 83 quadrupole couplings of various elements lay typically 10% from the measured ones, and within 25% four times in five, though small ones can be far off."}, "notes": ["Spin–orbit coupling is left out, which can move the gradients at and beside Au. In our tests it moved some heavy elements' by next to nothing, and Bi's in Bi₂Se₃ by over half."], "caution": "Some of these results are doubtful; see the notes after them.", "structure": {"cell": {"a": 3.565, "c": 17.798}, "sites": [["Y", "1a", 0, 0, 0], ["Y", "2g", 0, 0, 0.2026], ["Y", "2g", 0, 0, 0.4048], ["Cu", "1d", 0.5, 0.5, 0.5], ["Au", "2h", 0.5, 0.5, 0.1018], ["Au", "2h", 0.5, 0.5, 0.3046]], "relaxed_in": "r²SCAN", "starting_structure": "a calculated one from the Alexandria database"}, "values": {"sites": null}, "ground_state": {"method": "r²SCAN", "program": "dft", "energy_above_hull_meV_per_atom": 38, "magnetic_order": "none"}, "notes_on_the_results": {"notes": ["The gradients are for atoms at rest. Vzz is the tensor's principal value of largest size, in 10²¹ V/m², and η its asymmetry. C_Q is the size of eQVzz/h, for ¹⁹⁷Au, which has spin 3/2 and Q = +547 mb (Stone, IAEA, INDC(NDS)-0833, 2021). A site's number counts its element's sites in the structure's order. None is given as a value, since a gradient at Au didn't settle.", "The gradient at Au1 didn't settle, since its Vzz of about +0.38 changes by 0.64 on a coarser mesh of k-points.", "At Au2, Vzz = −4.12 along c and η = 0, so ¹⁹⁷Au has C_Q = 54.5 MHz and its NQR line at 27.3 MHz. A coarser mesh of k-points changes it by 12%.", "By Löwdin's projections, Au2's d orbitals hold 9.60 electrons, and dxy + dx²−y² − (dxz + dyz)/2 − dz² is 0.00, with z along the axis of Vzz. These counts move charge from anions to cations, so they compare only between sites with like neighbours, and to about 0.03 electron. A positive imbalance makes Vzz more positive, but uneven p orbitals, which aren't counted, often outweigh it.", "Vzz at other sites: Y1 −0.17, Y2 +0.04, Y3 +0.69, Cu +1.04. Vzz at Y2 is unsure, since it changes much with the k-points.", "At another element's site that isn't called unsure, a coarser mesh of k-points may change the gradient by up to a quarter, or by 0.04 × 10²¹ V/m² where it is small."]}, "run_times": {"this_property": ["r²SCAN single point with electric field gradients, 2 runs (10 atoms, 800 eV cutoff): 31 s (900 k-points) and 47 s (1,734 k-points) on 16 vCPUs (AMD EPYC).", "r²SCAN single point (10 atoms, 392 k-points): 31 s on 4 vCPUs (AMD EPYC).", "Together these used 23 vCPU-minutes."]}}